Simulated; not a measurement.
{"formula": "BaSrCu2Se2F2", "space_group": "P4mm", "property": "self-trapping of a carrier as a small polaron", "of": {"carrier": "hole"}, "method": {"name": "r²SCAN supercell at one k-point, searched from several distortions in PBEsol, with the carrier's self-interaction avoided by taking its energy from an orbital of the distorted, neutral cell and its forces from a run with a twentieth of it", "program": "VASP 6.6.1, with our DFT code for the permittivities", "known_error": "In 34 cases in oxides and halides, of which only three were free holes, it agreed with measurement on whether a carrier traps itself."}, "notes": ["A starting distortion around a single atom was calculated for Cu, Se and F, and for no other element.", "Only a few of the crystal's bonds and sites were distorted, so a trap elsewhere isn't ruled out.", "The remaining notes are on the crystal's structure and ground state.", "r²SCAN puts Cu's and Ag's filled d levels too high, so such a compound's gap is typically 0.6 to 1.1 eV too narrow, and can close."], "values": {"trapping_energy_eV": 0.0}, "structure": {"cell": {"a": 4.134, "c": 9.022}, "sites": [["Ba", "1a", 0, 0, 0], ["Sr", "1b", 0.5, 0.5, 0.3323], ["Cu", "2c", 0.5, 0, 0.659], ["Se", "1a", 0, 0, 0.501], ["Se", "1b", 0.5, 0.5, 0.8199], ["F", "2c", 0.5, 0, 0.1803]], "relaxed_in": "r²SCAN", "starting_structure": "a calculated one from the Open Quantum Materials Database"}, "ground_state": {"method": "r²SCAN", "program": "our DFT code", "energy_above_hull_meV_per_atom": 6, "magnetic_order": "none"}, "notes_on_the_results": {"notes": ["The supercell has 64 atoms, and its images lie 11.7 Å apart. In that cell, at one mean-value k-point, away from Γ, VASP relaxed seven starting distortions with PBEsol, in which none bound the hole, and then the likeliest of them with r²SCAN. In r²SCAN, at that k-point, the undistorted cell's highest filled orbital is 63% on Cu and 35% on Se, counting only what lies within spheres about the atoms.", "No self-trapped hole was found. From the likeliest starting structure it spread too far to count as localised in both functionals, even when the forces that it exerts on the atoms were artificially increased. So the trapping energy is given as 0. A large polaron, wider than the cell, isn't ruled out."]}, "run_times": {"this_property": ["Our DFT code, r²SCAN single point (8 atoms, 64 k-points): 7 s on 4 vCPUs (Intel Xeon).", "Our DFT code, r²SCAN DFPT Γ-point phonons, permittivity and Born charges with their ground state (8 atoms, 100 k-points, further k-points of its own for the field's response): 36 s on 16 vCPUs (AMD EPYC)."]}}